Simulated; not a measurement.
{"material": "amorphous Ge₁₄S₆₇Se₁₉", "nominal_atomic_percent": {"Ge": 14.0, "S": 67.0, "Se": 19.0}, "how_its_cells_were_made": "A learned potential (a NEP) cooled 6 melts of about 100 atoms (starting temperature 1200 K) at 0.7 K/ps, under 0.3 GPa, and another, PET-MAD, annealed them. VASP, in r²SCAN+rVV10 without spin, then relaxed each glass's atoms and volume at 0 K. The melts were cooled under a load, which was chosen to bring six trial glasses near their measured densities. So fast a quench leaves more disorder than a real glass has, and the composition may really crystallise or unmix.", "cell": "Number 3 of 6. One cell's values scatter about the glass's.", "atoms_in_the_cell": {"Ge": 14, "S": 67, "Se": 19}, "structure": {"method": "A learned potential's quench, last relaxed in r²SCAN+rVV10 by our DFT code.", "cubic_cell_side_angstrom": 13.996, "positions_angstrom": {"Ge": [[13.1, 8.88, 8.38], [3.86, 0.14, 5.72], [6.84, 11.19, 4.51], [2.77, 6.11, 2.23], [13.95, 7.9, 2.09], [7.15, 10.12, 9.68], [7.78, 8.63, 12.74], [6.89, 7.6, 4.47], [8.1, 8.05, 7.11], [7.3, 6.72, 10.01], [13.0, 6.82, 11.3], [6.33, 2.21, 6.99], [10.91, 7.76, 0.09], [3.89, 1.15, 13.88]], "S": [[3.78, 11.89, 5.52], [0.32, 12.32, 0.58], [4.35, 5.76, 0.65], [12.49, 9.12, 0.94], [1.72, 9.27, 2.14], [9.07, 6.8, 8.68], [4.78, 5.03, 11.05], [9.14, 1.39, 5.27], [11.69, 8.89, 6.55], [8.53, 2.46, 11.08], [2.1, 2.4, 11.26], [11.11, 7.84, 11.88], [0.71, 5.93, 1.34], [12.47, 9.26, 4.74], [1.39, 13.25, 3.6], [6.3, 9.38, 3.29], [9.34, 12.18, 2.7], [7.23, 1.0, 10.15], [0.88, 12.81, 7.77], [6.68, 5.82, 3.1], [5.8, 8.34, 9.71], [9.02, 8.87, 0.59], [3.67, 12.97, 0.35], [8.29, 10.19, 7.73], [7.83, 0.97, 8.23], [10.86, 3.65, 7.27], [2.47, 0.93, 4.11], [6.01, 10.82, 0.48], [5.61, 1.93, 1.12], [11.83, 0.64, 0.71], [2.93, 8.07, 3.31], [3.17, 4.53, 3.78], [0.89, 1.59, 12.66], [3.0, 10.81, 11.35], [3.46, 0.64, 7.87], [5.83, 1.0, 5.18], [3.04, 5.7, 9.98], [13.86, 11.9, 6.24], [12.78, 6.76, 9.07], [3.76, 5.62, 5.41], [13.08, 7.35, 4.07], [1.46, 12.27, 11.26], [5.97, 6.79, 1.38], [1.86, 5.72, 11.62], [11.02, 13.47, 9.86], [13.52, 2.64, 2.84], [12.22, 3.22, 8.7], [13.8, 0.46, 8.41], [11.0, 4.5, 12.99], [5.54, 12.51, 13.49], [7.91, 6.48, 12.13], [8.66, 10.12, 11.31], [5.6, 11.41, 6.38], [7.96, 13.66, 2.58], [9.03, 7.67, 5.13], [11.17, 11.97, 8.55], [6.16, 4.84, 9.58], [6.0, 7.56, 6.53], [12.42, 12.67, 1.19], [1.74, 8.45, 6.19], [5.9, 11.97, 9.85], [8.31, 3.03, 4.38], [0.03, 3.98, 7.98], [6.18, 12.66, 2.89], [8.38, 2.03, 13.02], [13.64, 13.24, 4.7], [12.99, 0.08, 10.24]], "Se": [[1.9, 2.24, 0.55], [5.51, 9.09, 13.11], [13.68, 3.99, 4.46], [13.05, 4.58, 12.17], [13.96, 11.36, 12.5], [0.72, 2.73, 6.32], [7.38, 4.17, 6.07], [4.03, 1.28, 11.49], [11.43, 1.61, 2.63], [3.92, 11.09, 9.38], [11.76, 10.19, 9.84], [9.15, 11.62, 4.86], [11.2, 1.97, 5.78], [6.73, 3.34, 13.89], [4.27, 2.7, 8.04], [1.06, 7.81, 11.99], [11.02, 5.53, 0.95], [1.47, 9.24, 8.22], [1.93, 6.22, 6.51]]}}, "density": {"method": "The volume that VASP's r²SCAN+rVV10 gave after the learned potential's quench.", "known_error": "It was about 4% under the measured density in 32 chalcogenide glasses and films.", "g_per_cm3": 2.83}, "thermal_conductivity": {"method": "Calculated by the harmonic theory of Allen and Feldman, in r²SCAN+rVV10 without spin, by our plane-wave PAW DFT code. That relaxed the cell's atoms again at its volume, to 0.003 eV/Å, and found its force constants by perturbation theory, at 300 eV and Γ. They were interpolated to 4×4×4 wavevectors, with the long-ranged forces of the Born charges. A mode's diffusivity sums its couplings to the others by the heat flux, and we gave that sum's delta function a Gaussian's standard deviation of 0.56 meV, which is four spacings of the lower half of the modes. The modes have Bose–Einstein statistics, and the structure is frozen at every temperature. Anharmonicity, the long free paths of sound waves, any electrons' heat and a film's interfaces are left out.", "known_error": "It usually reads low, and it failed its check on changes. For about 35 chalcogenide glasses and films at room temperature, it gave a median of about 0.75 of the measured value, and 0.6 to 1.15 for eight in ten. Most bulk selenides read about 0.7, as did Ge₂Sb₂Te₅, the best-measured film, while one laboratory's films and two Te-rich glasses mostly read high. It followed the changes among bulk Ge–Ga–Se glasses, but among like tellurides it did worse than assuming none. Other temperatures are unchecked, and many such glasses soften or crystallise below 600 K.", "at_300_k_w_per_m_k": 0.147, "along_x_y_and_z_at_300_k_w_per_m_k": [0.149, 0.123, 0.168], "by_temperature_w_per_m_k": {"100 K": 0.128, "150 K": 0.138, "200 K": 0.142, "250 K": 0.145, "300 K": 0.147, "400 K": 0.148, "500 K": 0.149, "600 K": 0.15}}, "dielectric_response": {"method": "Perturbation theory in r²SCAN+rVV10 by our DFT code, on one shifted k-point, with the ions' part from the harmonic modes at Γ. One soft mode can dominate that part in a cell.", "known_error": "These weren't checked against measurements, and defect levels in a quenched cell's gap can inflate them. In 99 chalcogenide cells the electronic constant was a median 6% above that of a method in VASP, and the static one 9%.", "electronic_dielectric_constant": 5.11, "static_dielectric_constant": 5.99, "mean_born_charges_e": {"Ge": 2.37, "S": -0.44, "Se": -0.2}}, "run_times": ["r²SCAN+rVV10 relaxation, perturbation theory with a field and Allen–Feldman sums in our DFT code (100 atoms): 664 s on 16 vCPUs (AMD EPYC)."]}